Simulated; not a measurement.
{"defect": "Cl in place of O", "place": "10.1 Å from the electrode's outer plane at interface 1, in the monoclinic HfO₂", "stack": "monoclinic HfO₂(010) between Mo(110) electrodes with 5.6 more O per nm²", "series": ["Cl in place of O, in a stack of monoclinic HfO₂(010) between Mo(110) electrodes with 5.6 more O per nm², by its depth", "Impurities in place of O in the middle of the oxide, in a stack of monoclinic HfO₂(010) between Mo(110) electrodes with 5.6 more O per nm², by the element", "Cl in place of O in the middle of the oxide, for monoclinic HfO₂ between electrodes, by the electrode"], "model": "The clean cell has 255 atoms and an area of 107 Å², with sides of 10.6 and 10.2 Å. It repeats the electrode and the oxide with no vacuum, so it's a shorted capacitor with two interfaces, whose outer planes of metal are 21.5 Å apart. The electrode is 5 atomic planes of bcc Mo(110). It's strained by +2.5% and −1.0% in the plane, to fit the oxide, which has r²SCAN's lattice. The oxide has 6 O atoms beyond its formula for each interface. From interface 1 to 2, its planes of 8 cations have 14, 16, 16, 16, 16, 16, 16 and 14 O atoms before, between and after them. The learned potential PET-MAD annealed its faces from 2200 K, with springs that kept the electrode whole and the layers from mixing. r²SCAN took the lowest of 3 such stacks, tried 14 local disturbances on it (none of the last round lowered it by over 0.06 eV), and relaxed its atoms and period. It is one model, and a real interface has many structures.", "method": "Plane-wave PAW DFT, with waves that fade out about a cutoff of 510 eV and end at 561, a shifted 2×2×1 k-mesh and 0.2 eV of Gaussian smearing, extrapolated to none. The meta-GGA r²SCAN and the screened hybrid HSE06 each relaxed all the atoms, and the meta-GGA LAK is a single point on r²SCAN's structures. Each functional's last run had a search for lower electronic states, and a free spin unless a note says otherwise. A hybrid gives the oxide the widest gap of these, and is the least suited to the metal. The learned potential PET-MAD relaxed 14 starts at this site. r²SCAN relaxed 3 of the resulting forms, and then the lowest with its ions moved as for a higher and a lower charge. HSE06 began from r²SCAN's lowest, from any near rival of another charge, and with those moves if a level lay near the Fermi level. Before r²SCAN's lowest form was chosen, another learned potential relaxed 64 distortions of the best so far, which gave no new form to try. The lattice is the clean stack's. Every formation energy includes r²SCAN's step to a 4×4×1 mesh, which is +0.02 eV. The oxide's band edges are its bulk's in the same functional, lined up by the potential at its inner atoms. The cell is neutral, so any charge on the defect comes from the electrodes, whose Fermi level sets it. Every value is for this cell's 9.4 × 10¹³ defects per cm², with no correction to a lone defect. Inside the oxide that density favours smaller charges, lowers a positive defect's levels and raises a negative one's. No value has vibrations or temperature.", "known_errors": "Against 10 measured barriers for electrons, in stacks with stoichiometric interfaces, HSE06 was 1.34 eV off on average (42% of their size), mostly too low. That failed our check, as it did no better between like cases than predicting no change. Against 8 measured barriers for electrons, in stacks with oxidised interfaces, HSE06 was 0.80 eV off on average (25% of their size), mostly too low. That failed our check, as it did no better between like cases than predicting no change. A defect's shift of the barrier had the measured sign in 9 of 9 cases in HSE06, as a median over sites, though 7 of those medians were under 0.1 eV. No formation energy or size of a shift was checked. Where this model's barriers differ from a real gate's, a defect inside the oxide can take another charge there, and its energy differs by about its charge times that. In r²SCAN, doubling the cell's area (at one k-point) lowered the formation energies of charged defects inside the oxide by 0.07 to 0.21 eV in HfO₂ (four cases, averaging 3.5% of their mean size) and by 0.4 to 0.5 eV in SiO₂ (three, 23%). It moved two in amorphous Al₂O₃ by −0.1 and +0.7 eV, the second of which had rebuilt the small cell's glass, and two at an interface by up to 0.06 eV. A harder search, from other random starts, agreed within 0.02 eV in 22 of 23 sampled cases, and lowered one O vacancy in a glass by 1.4 eV (23%). Both used only PET-MAD. Further starts from another learned potential lowered 5 of 50 cases by over 0.1 eV, by a median of 0.4 eV (19%) and up to 4.8, and the method says whether this case had those. No search annealed, so a lower form can still be missed, above all in a glass.", "conventions": "A formation energy exchanges atoms with Cl₂ molecules and O₂ molecules. Edges and peaks count from the Fermi level, and the near atoms' places from the defect, with z rising through the oxide from interface 1 to 2. The barrier runs from the Fermi level to the oxide's conduction edge, and HSE06's is for its own relaxed stack. The bands' shift fades towards a far electrode because the two are shorted. A peak is one in the density of Kohn–Sham states on the oxide's atoms near the defect, between −5 and +2.8 eV, and isn't a charge transition level. An orbital of both spins that lay wholly on those atoms would count as two states. The defect's charge state counts from the clean site, and is inferred from the count of electrons, the spin and the electrode's gain of Bader electrons, where those agree. Other charge states are given if they were found within 0.7 eV in r²SCAN, or 0.35 in HSE06. The electrode's gain is a tenth to four fifths of the charge, since the oxide's polarisation offsets part of it, and its outer layer can take part.", "the_site_in_the_clean_stack_in_r²SCAN": [{"atom": "O154", "bonds_angstrom": ["Hf 2.04", "Hf 2.06", "Hf 2.14"], "bader_charge": -1.34}], "formation_energy_eV": {"HSE06": 5.09, "LAK": 5.44, "r²SCAN": 5.1}, "inferred_charge_state": {"HSE06": "+1", "LAK": "+1", "r²SCAN": "+1"}, "electron_barrier_of_the_clean_interface_eV": {"HSE06": 1.67, "LAK": 1.47, "r²SCAN": 1.32}, "agreement_of_the_functionals": {"formation_energy": "the same sign in all, with a spread of 0.35 eV, or 7% of its mean size"}, "relaxed_structure": {"HSE06": {"bonds_angstrom": {"Cl256": {"Hf162": 2.4, "Hf138": 2.42, "Hf159": 2.55}}, "largest_move_of_a_host_atom_angstrom": {"within 5 Å": 0.36, "beyond": 0.13}, "near_atoms_angstrom": {"Cl256": [0.0, 0.0, 0.0], "Hf162": [-0.51, 2.13, 0.99], "Hf138": [0.57, -1.13, -2.06], "Hf159": [-2.31, -0.99, 0.46], "O144": [-1.01, -2.29, -0.78], "O178": [0.35, 0.94, 2.46], "O142": [2.35, -0.02, -1.3], "O167": [-2.21, 0.86, 1.46], "O174": [-0.9, -1.81, 1.97], "O150": [0.81, 2.73, -0.58], "O148": [1.67, -2.39, -0.71], "O130": [0.46, 0.71, -2.9], "O170": [1.77, -1.8, 1.84], "O143": [-3.04, 0.09, -1.1], "Hf158": [3.09, -0.94, 0.36], "Hf160": [0.35, -3.2, 0.81], "O146": [-1.82, 2.72, -0.7]}}, "r²SCAN": {"bonds_angstrom": {"Cl256": {"Hf162": 2.4, "Hf138": 2.41, "Hf159": 2.56}}, "largest_move_of_a_host_atom_angstrom": {"within 5 Å": 0.35, "beyond": 0.13}}}, "electrons": {"HSE06": {"oxide_edges_nearest_the_defect_in_the_clean_stack_eV": {"valence": -4.07, "conduction": 1.62}, "those_edges_as_the_layer_of_defects_shifts_them_eV": {"valence": -4.41, "conduction": 1.27}, "peaks_that_it_adds_in_that_gap": "none found", "bader_electrons_gained_by_the_electrode": 0.37, "bader_charges": {"Cl256": -0.69, "Hf162": 2.7, "Hf138": 2.71, "Hf159": 2.74}, "their_changes_from_the_clean_stack": {"Hf162": -0.07, "Hf138": -0.06, "Hf159": -0.03}, "spin_on_the_near_atoms_muB": 0.0, "shift_of_the_oxide's_bands_eV_by_distance_from_that_interface": {"4 Å": -0.16, "7 Å": -0.3, "11 Å": -0.33, "15 Å": -0.24, "18 Å": -0.12}}, "LAK": {"oxide_edges_nearest_the_defect_in_the_clean_stack_eV": {"valence": -3.39, "conduction": 1.42}, "those_edges_as_the_layer_of_defects_shifts_them_eV": {"valence": -3.72, "conduction": 1.08}, "peaks_that_it_adds_in_that_gap": "none found", "bader_electrons_gained_by_the_electrode": 0.37, "bader_charges": {"Cl256": -0.71, "Hf162": 2.71, "Hf138": 2.73, "Hf159": 2.75}, "their_changes_from_the_clean_stack": {"Hf162": -0.06, "Hf138": -0.05, "Hf159": -0.03}, "spin_on_the_near_atoms_muB": 0.0, "shift_of_the_oxide's_bands_eV_by_distance_from_that_interface": {"4 Å": -0.15, "7 Å": -0.29, "11 Å": -0.32, "15 Å": -0.22, "18 Å": -0.11}}, "r²SCAN": {"oxide_edges_nearest_the_defect_in_the_clean_stack_eV": {"valence": -3.32, "conduction": 1.27}, "those_edges_as_the_layer_of_defects_shifts_them_eV": {"valence": -3.64, "conduction": 0.95}, "peaks_that_it_adds_in_that_gap": "none found", "bader_electrons_gained_by_the_electrode": 0.35, "bader_charges": {"Cl256": -0.69, "Hf162": 2.65, "Hf138": 2.67, "Hf159": 2.69}, "their_changes_from_the_clean_stack": {"Hf162": -0.07, "Hf138": -0.06, "Hf159": -0.04}, "spin_on_the_near_atoms_muB": 0.0, "shift_of_the_oxide's_bands_eV_by_distance_from_that_interface": {"4 Å": -0.14, "7 Å": -0.28, "11 Å": -0.31, "15 Å": -0.22, "18 Å": -0.1}}}, "run_times": ["search of the defect's forms with the learned potential PET-MAD (255 atoms): 117 s on 16 vCPUs (AMD EPYC).", "relaxation with r²SCAN (255 atoms): 154 s on 16 vCPUs (AMD EPYC).", "single point with r²SCAN, 3 runs (255 atoms): 282 to 1,538 s each on 32 vCPUs (AMD EPYC, Intel Xeon).", "relaxation with r²SCAN, 5 runs (255 atoms): 448 to 1,394 s each on 32 vCPUs (AMD EPYC, Intel Xeon).", "relaxations with a learned potential, and not DFT (255 atoms): 7 s on one shared H100.", "single point with r²SCAN (255 atoms): 19 s on one H100.", "single point with HSE06, 2 runs (255 atoms): 253 to 305 s each on one H100.", "relaxation with HSE06 (255 atoms): 40 s on one H200.", "single point with HSE06 (255 atoms): 215 s on one H200.", "relaxation with HSE06 (255 atoms): 54 s on one H100.", "single point with LAK (255 atoms): 1,455 s on 32 vCPUs (AMD EPYC).", "single point with LAK (255 atoms): 86 s on one H100."]}